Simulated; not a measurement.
{"subject": "A step of wet etching: the Si–N bond of Si(OH)₃–N(CH₃)SiH₃, attacked in water by OH⁻, with 3 further water molecules", "context": "The cluster is a free molecule that stands for one site of SiCN, with no lattice to hold it. The etchant is met in TMAH, KOH and ammonia baths. Clusters and etchants are crossed systematically, so this needn't be a workable etch, and one step's rate isn't a film's etch rate.", "cluster_smiles": "C[N:2]([SiH3])[Si:1](O)(O)O", "etchant_smiles": "[OH-:3]", "numbered_atoms": "1 is the centre, 2 leaves it, and 3 or an atom like it attacks. Protons on N, O, S and halogens are free to move, so the names are of the starting forms.", "total_charge": -1, "method": {"search": "A learned potential (OrbMol-v2), with a correction for the solvent that we fitted to DFT, searched at random for the complexes, intermediates and saddles, with protons passing directly or by way of the other molecules. It kept only paths on which the named etchant breaks the named bond, though a water may bind the centre too, and which leave the cluster's other bonds whole. So an attack by another of the molecules, on another bond or on a capping group may be faster. Most of that search ran on a quicker network that we taught to copy the potential, which then refined the lowest. All structures are closed shells, so no path by way of radicals, or of the solid's own electrons and holes, was searched.", "structures_and_vibrations": "B3LYP-D4 in PySCF, in a C-PCM continuum of water with SMD's radii (but at least 2 Å for metals), then converged the lowest candidates, followed each saddle downhill to both its ends by relaxations in short steps, and gave the vibrations, by differences of its forces. Its basis is def2-SVP on H to F, and def2-TZVP on heavier atoms without the main groups' f functions, with diffuse functions on N, chalcogens and halogens. Every structure, vibration and energy here is from DFT or beyond. ", "energies": "Final energies are single points by PySCF, in the def2-TZVPD basis with density fitting, in SMD's continuum of water at 25 °C, with SMD18's radii for Br and I and at least 2 Å for each metal. Elements past Kr have def2's scalar-relativistic core potentials, and there is no other relativity, no spin–orbit coupling and no counterpoise correction. The second continuum is C-PCM, with 1.2 times the van der Waals radii (1.32 Å for H, and at least 2.4 Å for metals) and no surface tensions. The values in a vacuum are on the same structures. There most ions with two or more negative charges don't bind their last electrons, which only the basis holds in. CCSD(T) is a composite estimate of its basis limit in a vacuum, with ωB97M-V's solvation energy added: Hartree–Fock in quadruple zeta, MP2's correlation extrapolated from triple and quadruple zeta (both by PySCF), and Psi4's DLPNO-CCSD(T) less its local MP2 in triple zeta, with its normal cut-offs, but for a tight one on pairs and looser ones on triples. The bases are jun-cc-pV(n+d)Z for H, B to F and Al to Cl, cc-pwCVnZ for the d block, and aug-cc-pwCVnZ less its highest diffuse shell for the heavier p block, with core potentials from Cu on. The d block's outer cores and the heavier p block's d shells are correlated, and other cores are frozen. On 14 small reactions of ours, the local approximation was 0.014 eV (0.6% of their mean size) from canonical CCSD(T) on average, and at most 0.04 eV (3%), and bound every complex a little too weakly.", "charges_and_bond_orders": "Charges, Wiberg's bond orders (both in intrinsic atomic orbitals) and frontier levels are ωB97M-V's in SMD. Atoms are numbered by their lines in that point's own structure, and angles are in degrees.", "free_energies": "A free energy adds to each method's energy the zero-point and thermal terms of a rigid rotor and harmonic oscillator, with Grimme's free-rotor entropy for soft modes, at 1 mol/L. Each state is the lowest arrangement that was found for it, with no symmetry number or entropy of conformers, so values are for one bond. Changes of conformer and of hydrogen bonds, the moves of protons away from an intermediate's centre or within the reactants' and products' complexes, and a metal's uptake of water are all taken to be fast.", "barriers_and_rates": "The barrier is the largest rise in free energy along the path, from the separate reactants, their complex, or any intermediate that is reached before that rise's top. B3LYP-D4, with estimated thermal terms, judges which minima off the path are so reached. But where such a minimum seemed deep enough to raise the barrier, and its way in lay within about 30 kJ/mol of that top, ωB97M-V at 25 °C settles it for all methods. Every method's barrier is along the path that is lowest by ωB97M-V, which needn't be its own lowest. Rates are Eyring's, with no tunnelling or recrossing. The continuum is that of pure water at 25 °C at every temperature, which is a rough stand-in for a hot or concentrated bath, and its own entropy is counted in the energy. Bringing molecules together costs a gas's entropy here, so a barrier from the separate reactants probably grows too fast with temperature, by roughly 15 kJ/mol in 100 K, and these rates give no reliable activation energy."}, "known_errors": "These calculations missed their check against measurements, in every method. On 31 measured rates of molecules in water, ωB97M-V's barriers are 13 kJ/mol (17%) off on average, which is over a hundredfold in rate. It orders 49 of 53 clearly different pairs of molecules' rates rightly, but its differences are about as far off as the measured ones are large. Against 19 etch rates of Si, Ge and their compounds, each taken as one site's barrier, it's 27 kJ/mol (30%) off, and orders only 16 of 21 clear pairs rightly, so it doesn't predict selectivities. Its 22 activation energies are 30 kJ/mol (51%) too low on average. No molecule tested an oxidation, fluoride's attack on Si, or any bond of Si or Ge but Si–O, and nothing tested HfO₂, ZrO₂, a low-k film or any III–V compound but AlN. For Si–N bonds, ωB97M-V's barriers are 38 kJ/mol (40%) too low on average against six etch rates of silicon nitride, and they wrongly make it faster than silica in dilute HF. Water's own path also runs in such a bath, so a barrier above water's doesn't mean that this etchant slows the step. In our own tests, three new searches in place of the one, with an earlier and less thorough way of following them up, moved 102 barriers by 4 kJ/mol (6%) on average, 13 of them by over 10, and by at most 26. Converging and vibrating the structures again in a triple-zeta basis on every atom moved 21 smaller cases' barriers by 1.2 kJ/mol (1.4%) on average, and by at most 4. The forces leave out the grid's response. Adding it, on a finer grid, moved 34 structures' free energies by 0.3 kJ/mol on average (0.4% of a typical barrier), and by at most 3.", "separate_reactants": {"about": "The zero of every level is the cluster alone at 1 mol/L, and the etchant together with its waters at 1 mol/L, each in the continuum.", "cluster": {"centre": "Si4", "centre's_charge": 1.9, "centre's_neighbours": [{"atoms": "Si4–N2", "group": "N(C)(Si), which leaves", "length_ang": 1.706, "bond_order": 0.76, "charge": -1.04, "hydrogen_bonds_accepted": 0}, {"atoms": "Si4–O5", "group": "OH", "length_ang": 1.644, "bond_order": 0.74, "charge": -0.92, "hydrogen_bonds_accepted": 0, "angle_from_the_leaving_atom": 114}, {"atoms": "Si4–O6", "group": "OH", "length_ang": 1.641, "bond_order": 0.74, "charge": -0.91, "hydrogen_bonds_accepted": 0, "angle_from_the_leaving_atom": 111}, {"atoms": "Si4–O7", "group": "OH", "length_ang": 1.643, "bond_order": 0.74, "charge": -0.92, "hydrogen_bonds_accepted": 0, "angle_from_the_leaving_atom": 108}], "highest_filled_eV": -9.445, "lowest_empty_eV": 0.72}, "etchant_with_its_waters": {"molecules": "OH⁻ + 3 H₂O", "highest_filled_eV": -9.85}}, "mechanism": "associative: the centre takes a new group, and the bond breaks afterwards", "lowest_path_found": [{"point": "the reactants' complex", "molecules": "Si₂CH₈NO₃⁻ + 4 H₂O", "free_energy_at_25_C_kJ_per_mol": {"ωB97M-V": -13.6, "PBE0-D3(BJ)": -16.2, "r²SCAN-D4": -19.5, "LC-ωPBE-D3(BJ)": -9.0, "ωB97M-V in C-PCM": -18.9}, "energy_without_thermal_terms_by_ωB97M-V_kJ_per_mol": -86.7, "centre": "Si4", "centre's_charge": 1.83, "centre's_neighbours": [{"atoms": "Si4–N2", "group": "N(C)(Si), which leaves", "length_ang": 1.741, "bond_order": 0.68, "charge": -1.05, "hydrogen_bonds_accepted": 0}, {"atoms": "Si4–O5", "group": "OH", "length_ang": 1.66, "bond_order": 0.72, "charge": -0.95, "hydrogen_bonds_accepted": 0, "angle_from_the_leaving_atom": 109}, {"atoms": "Si4–O6", "group": "O", "length_ang": 1.596, "bond_order": 0.92, "charge": -1.07, "hydrogen_bonds_accepted": 2, "angle_from_the_leaving_atom": 108}, {"atoms": "Si4–O7", "group": "OH", "length_ang": 1.66, "bond_order": 0.72, "charge": -0.95, "hydrogen_bonds_accepted": 0, "angle_from_the_leaving_atom": 110}]}, {"point": "saddle 1", "what": "Between the two ends of its descents, Si4–O10 forms.", "unstable_mode_per_cm": "181i", "that_mode_mostly_changes": ["Si4–O10"], "free_energy_at_25_C_kJ_per_mol": {"ωB97M-V": 44.9, "PBE0-D3(BJ)": 52.1, "r²SCAN-D4": 43.1, "LC-ωPBE-D3(BJ)": 53.8, "ωB97M-V in C-PCM": 41.8}, "energy_without_thermal_terms_by_ωB97M-V_kJ_per_mol": -32.4, "centre": "Si4", "centre's_charge": 1.83, "centre's_neighbours": [{"atoms": "Si4–N2", "group": "N(C)(Si), which leaves", "length_ang": 1.75, "bond_order": 0.68, "charge": -1.03, "hydrogen_bonds_accepted": 0}, {"atoms": "Si4–O5", "group": "OH", "length_ang": 1.662, "bond_order": 0.72, "charge": -0.91, "hydrogen_bonds_accepted": 0, "angle_from_the_leaving_atom": 101}, {"atoms": "Si4–O6", "group": "OH", "length_ang": 1.665, "bond_order": 0.72, "charge": -0.92, "hydrogen_bonds_accepted": 0, "angle_from_the_leaving_atom": 100}, {"atoms": "Si4–O7", "group": "OH", "length_ang": 1.662, "bond_order": 0.71, "charge": -0.9, "hydrogen_bonds_accepted": 0, "angle_from_the_leaving_atom": 97}, {"atoms": "Si4–O10", "group": "OH", "length_ang": 2.33, "bond_order": 0.23, "charge": -0.9, "hydrogen_bonds_accepted": 2, "angle_from_the_leaving_atom": 178}]}, {"point": "intermediate 1", "what": "an adduct", "molecules": "Si₂CH₁₀NO₄⁻ + 3 H₂O", "free_energy_at_25_C_kJ_per_mol": {"ωB97M-V": 20.1, "PBE0-D3(BJ)": 27.1, "r²SCAN-D4": 21.7, "LC-ωPBE-D3(BJ)": 28.4, "ωB97M-V in C-PCM": 14.6}, "energy_without_thermal_terms_by_ωB97M-V_kJ_per_mol": -70.8, "centre": "Si4", "centre's_charge": 1.81, "centre's_neighbours": [{"atoms": "Si4–N2", "group": "N(C)(Si), which leaves", "length_ang": 1.753, "bond_order": 0.72, "charge": -1.01, "hydrogen_bonds_accepted": 0}, {"atoms": "Si4–O5", "group": "OH", "length_ang": 1.715, "bond_order": 0.64, "charge": -0.89, "hydrogen_bonds_accepted": 1, "angle_from_the_leaving_atom": 123}, {"atoms": "Si4–O6", "group": "OH", "length_ang": 1.767, "bond_order": 0.56, "charge": -0.91, "hydrogen_bonds_accepted": 1, "angle_from_the_leaving_atom": 96}, {"atoms": "Si4–O7", "group": "OH", "length_ang": 1.791, "bond_order": 0.52, "charge": -0.92, "hydrogen_bonds_accepted": 0, "angle_from_the_leaving_atom": 88}, {"atoms": "Si4–O11", "group": "OH", "length_ang": 1.716, "bond_order": 0.64, "charge": -0.9, "hydrogen_bonds_accepted": 1, "angle_from_the_leaving_atom": 118}]}, {"point": "saddle 2", "what": "Between the two ends of its descents, H24 moves from O10 to N2.", "unstable_mode_per_cm": "1066i", "that_mode_mostly_changes": ["N2–H24", "O10–H24"], "free_energy_at_25_C_kJ_per_mol": {"ωB97M-V": 42.5, "PBE0-D3(BJ)": 43.6, "r²SCAN-D4": 32.9, "LC-ωPBE-D3(BJ)": 45.6, "ωB97M-V in C-PCM": 40.5}, "energy_without_thermal_terms_by_ωB97M-V_kJ_per_mol": -36.3, "centre": "Si4", "centre's_charge": 1.83, "centre's_neighbours": [{"atoms": "Si4–N2", "group": "N(C)(Si), which leaves", "length_ang": 1.944, "bond_order": 0.47, "charge": -0.91, "hydrogen_bonds_accepted": 1}, {"atoms": "Si4–O5", "group": "OH", "length_ang": 1.688, "bond_order": 0.68, "charge": -0.93, "hydrogen_bonds_accepted": 0, "angle_from_the_leaving_atom": 88}, {"atoms": "Si4–O6", "group": "OH", "length_ang": 1.703, "bond_order": 0.63, "charge": -0.88, "hydrogen_bonds_accepted": 1, "angle_from_the_leaving_atom": 86}, {"atoms": "Si4–O7", "group": "OH", "length_ang": 1.684, "bond_order": 0.7, "charge": -0.94, "hydrogen_bonds_accepted": 0, "angle_from_the_leaving_atom": 91}, {"atoms": "Si4–O8", "group": "OH", "length_ang": 1.764, "bond_order": 0.59, "charge": -0.96, "hydrogen_bonds_accepted": 0, "angle_from_the_leaving_atom": 177}], "other_changing_bonds": [{"atoms": "N2–H24", "length_ang": 1.3, "bond_order": 0.42}, {"atoms": "O10–H24", "length_ang": 1.217, "bond_order": 0.43}]}, {"point": "intermediate 2", "what": "an adduct", "molecules": "Si₂CH₁₁NO₄ + OH⁻ + 2 H₂O", "free_energy_at_25_C_kJ_per_mol": {"ωB97M-V": 20.9, "PBE0-D3(BJ)": 28.3, "r²SCAN-D4": 18.4, "LC-ωPBE-D3(BJ)": 25.5, "ωB97M-V in C-PCM": 22.1}, "energy_without_thermal_terms_by_ωB97M-V_kJ_per_mol": -54.7, "centre": "Si4", "centre's_charge": 1.85, "centre's_neighbours": [{"atoms": "Si4–N2", "group": "NH(C)(Si), which leaves", "length_ang": 2.105, "bond_order": 0.34, "charge": -0.8, "hydrogen_bonds_accepted": 0}, {"atoms": "Si4–O5", "group": "OH", "length_ang": 1.676, "bond_order": 0.69, "charge": -0.92, "hydrogen_bonds_accepted": 0, "angle_from_the_leaving_atom": 84}, {"atoms": "Si4–O6", "group": "OH", "length_ang": 1.683, "bond_order": 0.67, "charge": -0.91, "hydrogen_bonds_accepted": 0, "angle_from_the_leaving_atom": 82}, {"atoms": "Si4–O7", "group": "OH", "length_ang": 1.731, "bond_order": 0.62, "charge": -0.96, "hydrogen_bonds_accepted": 0, "angle_from_the_leaving_atom": 176}, {"atoms": "Si4–O10", "group": "OH", "length_ang": 1.655, "bond_order": 0.75, "charge": -0.96, "hydrogen_bonds_accepted": 0, "angle_from_the_leaving_atom": 88}]}, {"point": "saddle 3", "what": "Between the two ends of its descents, Si4–N2 breaks.", "unstable_mode_per_cm": "155i", "that_mode_mostly_changes": ["N2–Si4"], "free_energy_at_25_C_kJ_per_mol": {"ωB97M-V": 30.6, "PBE0-D3(BJ)": 38.6, "r²SCAN-D4": 26.7, "LC-ωPBE-D3(BJ)": 40.0, "ωB97M-V in C-PCM": 27.1}, "energy_without_thermal_terms_by_ωB97M-V_kJ_per_mol": -51.5, "centre": "Si4", "centre's_charge": 1.86, "centre's_neighbours": [{"atoms": "Si4–N2", "group": "NH(C)(Si), which leaves", "length_ang": 2.35, "bond_order": 0.21, "charge": -0.81, "hydrogen_bonds_accepted": 0}, {"atoms": "Si4–O5", "group": "OH", "length_ang": 1.649, "bond_order": 0.74, "charge": -0.94, "hydrogen_bonds_accepted": 0, "angle_from_the_leaving_atom": 81}, {"atoms": "Si4–O6", "group": "OH", "length_ang": 1.679, "bond_order": 0.71, "charge": -0.99, "hydrogen_bonds_accepted": 0, "angle_from_the_leaving_atom": 175}, {"atoms": "Si4–O7", "group": "OH", "length_ang": 1.667, "bond_order": 0.7, "charge": -0.9, "hydrogen_bonds_accepted": 0, "angle_from_the_leaving_atom": 78}, {"atoms": "Si4–O10", "group": "OH", "length_ang": 1.678, "bond_order": 0.68, "charge": -0.91, "hydrogen_bonds_accepted": 1, "angle_from_the_leaving_atom": 79}]}, {"point": "the products' complex", "molecules": "SiH₃O₄⁻ + SiCH₇N + 3 H₂O", "free_energy_at_25_C_kJ_per_mol": {"ωB97M-V": -44.4, "PBE0-D3(BJ)": -47.3, "r²SCAN-D4": -53.6, "LC-ωPBE-D3(BJ)": -39.0, "ωB97M-V in C-PCM": -44.9}, "energy_without_thermal_terms_by_ωB97M-V_kJ_per_mol": -115.5, "centre": "Si4", "centre's_charge": 1.87, "centre's_neighbours": [{"atoms": "Si4–N2", "group": "NH(C)(Si), which leaves", "length_ang": 3.79, "bond_order": 0, "charge": -0.84, "hydrogen_bonds_accepted": 1}, {"atoms": "Si4–O5", "group": "OH", "length_ang": 1.651, "bond_order": 0.72, "charge": -0.96, "hydrogen_bonds_accepted": 0}, {"atoms": "Si4–O6", "group": "OH", "length_ang": 1.66, "bond_order": 0.71, "charge": -0.96, "hydrogen_bonds_accepted": 0}, {"atoms": "Si4–O7", "group": "OH", "length_ang": 1.667, "bond_order": 0.69, "charge": -0.94, "hydrogen_bonds_accepted": 0}, {"atoms": "Si4–O8", "group": "O", "length_ang": 1.591, "bond_order": 0.95, "charge": -1.09, "hydrogen_bonds_accepted": 2}], "imaginary_modes_counted_as_real_per_cm": ["24i"]}], "barrier": {"at_25_C_kJ_per_mol": {"ωB97M-V": 58.5, "PBE0-D3(BJ)": 68.3, "r²SCAN-D4": 62.6, "LC-ωPBE-D3(BJ)": 62.8, "ωB97M-V in C-PCM": 60.8}, "range_over_the_methods_kJ_per_mol": 9.8, "that_range_as_percent_of_ωB97M-V's_barrier": 17, "by_ωB97M-V_it_runs": "from the reactants' complex to saddle 1", "its_parts_by_ωB97M-V_kJ_per_mol": {"energy_in_a_vacuum": 34.0, "the_continuum": 20.3, "zero_point_energy": -0.7, "thermal_enthalpy": -2.8, "minus_T_times_entropy": 7.7}, "the_same_rise_by_the_structures'_B3LYP-D4_kJ_per_mol": 79.8}, "rates": [{"celsius": 25, "barrier_by_ωB97M-V_kJ_per_mol": 58.5, "log10_of_the_rate_per_second_with_1_mol_per_L_of_etchant": {"ωB97M-V": 2.5, "PBE0-D3(BJ)": 0.8, "r²SCAN-D4": 1.8, "LC-ωPBE-D3(BJ)": 1.8, "ωB97M-V in C-PCM": 2.1}, "log10_of_the_dilute_rate_constant_from_the_separate_reactants_by_ωB97M-V_L_per_mol_s": 4.9}, {"celsius": 80, "barrier_by_ωB97M-V_kJ_per_mol": 59.6, "log10_of_the_rate_per_second_with_1_mol_per_L_of_etchant": {"ωB97M-V": 4.0, "PBE0-D3(BJ)": 2.6, "r²SCAN-D4": 3.4, "LC-ωPBE-D3(BJ)": 3.2, "ωB97M-V in C-PCM": 3.7}}], "net_reaction": {"about": "That bond's reaction with the neutral reagent, between separate molecules in the continuum with no explicit water, each at 1 mol/L but for water, which is pure. Against eight measured equilibria, ωB97M-V's net reactions are 28 kJ/mol (109%) too favourable for the four in which HF replaces a borate's OH, and 6 (47%) off on average for the rest.", "smiles": "CN([SiH3])[Si](O)(O)O + O >> CN[SiH3] + O[Si](O)(O)O", "free_energy_at_25_C_kJ_per_mol": {"ωB97M-V": -44.4, "PBE0-D3(BJ)": -43.2, "r²SCAN-D4": -48.2, "LC-ωPBE-D3(BJ)": -40.9, "CCSD(T)": -43.3, "ωB97M-V in C-PCM": -47.3}, "energy_without_thermal_terms_by_ωB97M-V_kJ_per_mol": -28.4}, "other_saddles_or_held_points": {"about": "These are the structures' own B3LYP-D4 energies, with no thermal terms, above the reactants' complex. None is on the paths above.", "list": [{"between": ["intermediate 2", "a side reaction's product"], "is_a_saddle": true, "energy_kJ_per_mol": 59.5, "changing_bonds_ang": ["Si–O 2.74", "O–H 1.19", "O–H 1.24"]}, {"between": ["the reactants' complex", "a side reaction's product"], "is_a_saddle": true, "energy_kJ_per_mol": 93.7, "changing_bonds_ang": ["Si–O 2.89", "Si–O 2.21", "O–H 1.06", "O–H 1.45"]}, {"between": ["the reactants' complex", "the products' complex"], "is_a_saddle": true, "energy_kJ_per_mol": 98.5, "changing_bonds_ang": ["N–Si 1.92", "Si–O 2.50"]}]}, "starts_in_the_search": 9040, "series": ["Si(OH)₃ bound to N, in which what changes is the group that leaves", "Si(OH)₃–N(CH₃)SiH₃ with each etchant"], "structures_ang": {"the separate cluster": ["C -0.378 1.606 0.671", "N -0.130 0.164 0.416", "Si -0.343 -0.855 1.806", "Si 0.340 -0.279 -1.163", "O -0.777 0.086 -2.314", "O 0.600 -1.896 -1.277", "O 1.667 0.607 -1.555", "H -1.318 1.751 1.228", "H 0.442 2.060 1.254", "H -0.470 2.164 -0.272", "H 0.502 -0.369 2.930", "H 0.029 -2.247 1.472", "H -1.755 -0.811 2.272", "H -1.658 -0.310 -2.240", "H 1.299 -2.305 -0.745", "H 1.951 0.633 -2.481"], "the reactants' complex": ["C 0.691 -0.376 2.563", "N 0.554 -0.337 1.097", "Si 1.373 -1.495 0.114", "Si -0.567 0.795 0.392", "O -2.014 0.712 1.201", "O -0.656 0.484 -1.171", "O -0.105 2.345 0.761", "O 1.114 1.555 -2.734", "O -3.198 -1.731 0.633", "O -2.106 -1.560 -1.860", "O 2.194 2.962 -0.665", "H 0.699 0.644 2.982", "H 1.634 -0.859 2.862", "H -0.135 -0.927 3.047", "H 0.488 -2.538 -0.479", "H 2.117 -0.877 -1.014", "H 2.356 -2.201 0.980", "H -2.482 -0.149 1.090", "H -1.514 -0.767 -1.625", "H 0.741 2.621 0.336", "H 0.393 1.130 -2.156", "H -2.761 -2.446 1.120", "H -2.823 -1.778 -0.285", "H -1.492 -2.290 -2.024", "H 0.644 2.145 -3.341", "H 2.962 2.465 -0.346", "H 1.891 2.474 -1.476"], "saddle 1": ["C 0.712 -3.082 -0.102", "N -0.492 -2.237 -0.080", "Si -2.030 -2.943 -0.395", "Si -0.297 -0.558 0.375", "O 0.582 0.009 -0.917", "O 0.562 -0.739 1.790", "O -1.914 -0.183 0.444", "O 1.786 3.220 -1.703", "O 2.376 2.434 0.934", "O -0.122 1.684 0.983", "O -0.942 3.151 -1.007", "H 1.567 -2.542 -0.540", "H 1.014 -3.414 0.908", "H 0.554 -3.985 -0.713", "H -2.800 -2.246 -1.461", "H -2.932 -3.026 0.790", "H -1.793 -4.339 -0.854", "H 0.864 0.933 -0.854", "H 0.841 0.118 2.145", "H -2.068 0.761 0.599", "H 2.117 2.959 -0.814", "H 1.409 2.131 1.020", "H 0.811 3.237 -1.579", "H -0.554 1.892 1.824", "H 2.900 1.621 0.984", "H -1.467 2.565 -1.572", "H -0.682 2.582 -0.205"], "intermediate 1": ["C -2.754 -1.244 -0.539", "N -1.379 -1.481 -0.088", "Si -0.870 -3.081 0.347", "Si -0.170 -0.220 0.065", "O 0.974 0.115 -1.167", "O -1.167 1.086 -0.585", "O 0.952 -1.467 0.692", "O 0.091 3.509 -0.833", "O 1.788 2.724 1.324", "O 3.388 1.048 -0.281", "O -0.053 0.616 1.559", "H -3.286 -0.521 0.104", "H -3.336 -2.177 -0.518", "H -2.794 -0.858 -1.572", "H -2.080 -3.929 0.068", "H -0.588 -3.349 1.784", "H 0.191 -3.717 -0.483", "H 0.670 0.797 -1.783", "H -1.970 1.259 -0.076", "H 1.667 -1.693 0.082", "H 3.826 1.483 -1.028", "H 1.100 2.037 1.482", "H 0.748 3.411 -0.113", "H 2.554 0.669 -0.658", "H -0.404 2.653 -0.786", "H 0.441 0.091 2.206", "H 2.464 2.239 0.800"], "saddle 2": ["C -0.598 2.314 0.049", "N -0.167 0.926 -0.263", "Si 1.076 0.856 -1.508", "Si -1.622 -0.348 -0.455", "O -2.417 0.776 -1.431", "O -0.467 -1.385 -1.155", "O -1.816 -0.435 1.215", "O -2.952 -1.479 -0.711", "O 1.417 -2.927 0.247", "O 0.755 0.314 1.989", "O 2.925 -1.158 1.804", "H -0.963 2.851 -0.840", "H -1.412 2.297 0.788", "H 0.236 2.891 0.480", "H 0.531 0.744 -2.883", "H 1.822 2.145 -1.445", "H 2.053 -0.225 -1.259", "H -3.281 0.448 -1.717", "H -0.876 -2.145 -1.595", "H -1.037 -0.129 1.726", "H -2.957 -2.203 -0.071", "H 0.785 -2.326 -0.204", "H 1.993 -2.330 0.775", "H 0.393 0.595 0.862", "H 0.886 1.154 2.452", "H 2.135 -0.540 1.896", "H 3.560 -0.677 1.252"], "intermediate 2": ["C 1.319 -0.407 0.980", "N 0.695 -0.107 -0.335", "Si 1.867 0.340 -1.607", "Si -0.729 -1.530 -0.951", "O 0.479 -2.639 -0.606", "O -0.632 -0.664 -2.390", "O -1.806 -2.766 -1.507", "O -1.296 1.584 0.802", "O -1.294 1.183 3.389", "O -1.740 -0.931 0.215", "O 0.752 3.257 0.683", "H 1.780 0.493 1.412", "H 2.092 -1.178 0.865", "H 0.558 -0.781 1.676", "H 1.298 1.381 -2.484", "H 2.292 -0.853 -2.366", "H 3.061 0.898 -0.919", "H -1.325 1.344 2.389", "H -1.122 -1.070 -3.120", "H -2.732 -2.491 -1.531", "H -2.063 2.076 0.477", "H -1.546 0.254 3.495", "H 0.188 -3.550 -0.758", "H -0.033 2.625 0.740", "H -1.605 0.034 0.488", "H 0.070 0.705 -0.173", "H 1.472 2.793 1.133"], "saddle 3": ["C 0.193 0.412 -2.579", "N -0.707 -0.589 -1.970", "Si -2.425 -0.403 -2.358", "Si -0.380 -0.811 0.347", "O -0.552 0.827 0.275", "O -0.201 -1.106 1.990", "O -1.728 -1.760 0.096", "O 1.698 0.406 3.018", "O -0.084 2.187 2.601", "O 1.074 -1.411 -0.236", "O 3.077 0.630 0.783", "H 1.210 0.290 -2.184", "H 0.227 0.325 -3.678", "H -0.150 1.424 -2.324", "H -2.538 0.251 -3.691", "H -3.076 -1.727 -2.429", "H -3.093 0.473 -1.372", "H 0.674 1.542 2.862", "H 0.533 -0.589 2.448", "H -2.080 -2.137 0.917", "H 2.087 0.259 3.891", "H 0.350 3.027 2.392", "H -0.427 1.312 1.131", "H 2.615 0.546 1.676", "H 1.549 -1.920 0.439", "H -0.391 -1.523 -2.244", "H 2.543 0.064 0.200"], "the products' complex": ["C 0.968 3.107 -0.428", "N 0.154 1.909 -0.181", "Si -0.987 1.879 1.126", "Si 1.433 -1.658 -0.158", "O 1.965 -0.141 0.218", "O 1.194 -2.525 1.238", "O 2.806 -2.336 -0.816", "O 0.158 -1.668 -1.109", "O -0.577 0.302 -2.662", "O -1.340 -2.303 2.330", "O -2.243 -2.057 -0.215", "H 1.763 2.880 -1.156", "H 1.454 3.432 0.505", "H 0.379 3.958 -0.817", "H -1.677 0.570 1.091", "H -2.007 2.966 1.064", "H -0.244 2.040 2.402", "H -2.708 -1.215 -0.333", "H 0.308 -2.438 1.663", "H 2.756 -3.280 -1.025", "H -1.306 -1.894 -0.579", "H 0.116 0.446 -3.322", "H -0.242 -0.460 -2.090", "H -1.780 -2.183 1.446", "H -1.439 -1.447 2.773", "H 1.304 0.600 0.095", "H -0.205 1.514 -1.060"]}, "run_times": ["search by a learned potential (OrbMol-v2) plus a model of solvation (27 atoms): 610 s on 32 vCPUs (AMD EPYC).", "convergence of saddles, with the descents to their ends, by B3LYP-D4 in C-PCM water, in PySCF, 4 runs (27 atoms): 545 to 1,094 s each on 8 vCPUs (AMD EPYC, Intel Xeon).", "relaxation of the lowest candidates by B3LYP-D4 in C-PCM water, in PySCF, 5 runs (27 atoms): 92 to 392 s each on 8 vCPUs (AMD EPYC, Intel Xeon).", "vibrations by B3LYP-D4 in C-PCM water, in PySCF, 8 runs (16 to 27 atoms): 153 to 1,154 s each on 16 vCPUs (AMD EPYC, Intel Xeon).", "def2-TZVPD single points in PySCF, in four functionals in SMD water, and in ωB97M-V also in C-PCM and a vacuum, 13 runs (3 to 27 atoms): 18 to 1,134 s each on 4 vCPUs (AMD EPYC, Intel Xeon).", "search by a learned potential (OrbMol-v2) plus a model of solvation, 2 runs (11 to 16 atoms): 222 to 298 s each on 16 vCPUs (AMD EPYC).", "relaxation of the lowest candidates by B3LYP-D4 in C-PCM water, in PySCF, 5 runs (3 to 16 atoms): 17 to 235 s each on 4 vCPUs (AMD EPYC).", "vibrations by B3LYP-D4 in C-PCM water, in PySCF, 4 runs (3 to 11 atoms): 7 to 101 s each on 4 vCPUs (AMD EPYC).", "search by a learned potential (OrbMol-v2) plus a model of solvation, 3 runs (3 to 10 atoms): 10 to 208 s each on 4 vCPUs (AMD EPYC)."]}